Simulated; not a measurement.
{"formula": "CaCoGa4", "space_group": "Pmma", "property": "orbital make-up of the electronic states", "method": {"name": "r²SCAN, with Löwdin's projections of the states", "program": "our DFT code", "known_error": "In our tests on 61 crystals, our DFT code and VASP agreed within 0.05 eV on a centre and 1 point on a share nine times in ten, but another choice of orbitals often changes a share by 10 to 60% of itself, and typically moves a centre by 0.1 eV, or by 0.3 for an early metal's d and 0.7 for a metal's p."}, "notes": ["Our DFT code projects the states on free atoms' orbitals, made orthogonal by Löwdin's method, and our own script averages over energy, so counts and shares are approximate.", "A shell's centre is the mean energy of the middle 80% of its filled states, over all its element's atoms, and its marks are the means around their 10% and 90% points. Its count includes its share of the bonds, so a formally empty shell has one too.", "Energies are from the Fermi level, and states are counted down to −12 eV, or −17 for Ga 4s and Ga 4p. A shell may have gaps between its marks, so its centre is a mean and needn't be a level. Weight in a distant band can pull a mark far out, and the centre too.", "Densities of states are of both spins, and are converged to about 5%, except beside narrow peaks and in dips. Those at the Fermi level are averaged over about 0.1 eV, so beside a steep edge they take in its tail.", "The rest of the states lies in shells that aren't named, such as most elements' outer s, or in no orbital, as between the atoms. Most metals' empty p shells aren't projected on, so their neighbours' counts and shares take in part of that weight.", "The empty d shell of Ca is projected on for the shares, and not for the counts.", "The d shell of Ca is wide enough to take in part of the neighbours' states, so its weight at the Fermi level can be too high.", "The remaining notes are on the crystal's structure and ground state.", "r²SCAN puts the magnetic metals Cr, Fe and Co too low in energy beside many of their compounds, so one that has been made can seem unstable, most of all where that element is among its competing phases."], "values": {"filled_shells": {"Co 3d": {"electrons_per_atom": 8.0, "centre_eV": -1.6, "lower_mark_eV": -3.2, "upper_mark_eV": -0.6}, "Ga 4s": {"electrons_per_atom": 1.1, "centre_eV": -6.24, "lower_mark_eV": -10.0, "upper_mark_eV": -2.4}, "Ga 4p": {"electrons_per_atom": 2.3, "centre_eV": -3.38, "lower_mark_eV": -8.3, "upper_mark_eV": -0.6}}, "states_at_the_fermi_level_per_eV_per_atom": 0.26, "mean_states_per_eV_per_atom_in_ranges_from_the_fermi_level": {"−1.5 to 0 eV": 0.69, "−0.3 to 0 eV": 0.4, "0 to 0.3 eV": 0.19, "0 to 1.5 eV": 0.27}, "shares_at_the_fermi_level_percent": {"Ga 4p": 49, "Co 3d": 31, "Ca 3d": 11, "Ga 4s": 6, "the rest": 3}, "states_at_the_fermi_level_per_eV_per_atom_of_its_element": {"Ca 3d": 0.18, "Co 3d": 0.49, "Ga 4s": 0.022, "Ga 4p": 0.19}}, "structure": {"cell": {"a": 7.656, "b": 3.899, "c": 6.821}, "sites": [["Ca", "2e", 0.25, 0, 0.3873], ["Co", "2e", 0.25, 0, 0.8178], ["Ga", "2a", 0, 0, 0], ["Ga", "2f", 0.25, 0.5, 0.053], ["Ga", "4j", 0.0695, 0.5, 0.6953]], "relaxed_in": "r²SCAN", "starting_structure": "a calculated one, made by putting other elements into a structure from the Materials Project or the Crystallography Open Database and relaxing it with the learned potential PET-OMat"}, "ground_state": {"method": "r²SCAN", "program": "our DFT code", "energy_above_hull_meV_per_atom": 22, "magnetic_order": "none"}, "notes_on_the_results": {"notes": ["Within 1.5 eV of the Fermi level the density of states, per eV and atom and averaged over about 0.1 eV, is highest (0.98) at −0.80 eV. It stays above half of that from −2.68 to −0.28 eV, which reaches beyond those 1.5 eV. Within 1.5 eV of the Fermi level it is lowest (0.12) at +0.60 eV."]}, "run_times": {"this_property": ["Our DFT code, r²SCAN single point with density of states, 2 runs (12 atoms, 225 k-points, 1,530-point k-mesh for the density of states): 30 to 31 s each on 16 vCPUs (AMD EPYC).", "Of these, the runs added for the analysis of the shells (methods run: r²SCAN) used 8.0 vCPU-minutes.", "Of these, the runs added for the analysis of the Fermi level (methods run: r²SCAN) used 8.3 vCPU-minutes.", "A calculation may also rest on runs that weren't added for it."]}}